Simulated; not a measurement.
{"formula": "DyNiSn", "space_group": "P-62m", "property": "Mössbauer parameters", "of": {"nucleus": "119Sn"}, "method": {"name": "r²SCAN", "program": "our DFT code", "known_error": "In our tests its isomer shifts missed 27 measured ones by 0.12 mm/s on average, and its splittings were typically a quarter off, and too large for tin(II)."}, "notes": ["The parameters are for atoms at rest. Velocities are for the γ ray of 23.87 keV. The splitting has the sign of eQVzz, for the excited level's tabulated quadrupole moment Q of −132 mb (Stone, IAEA, INDC(NDS)-0833, 2021).", "The isomer shift is against CaSnO₃ or SnO₂, from the density at the nucleus by a straight line that is fitted to the measured shifts of 27 sites. How well it ranks similar crystals hasn't been tested. Any hyperfine field from the 4f moments of Dy is left out.", "Spin–orbit coupling is left out, which can move the gradients at and beside Sn. In our tests it moved some heavy elements' by next to nothing, and Bi's in Bi₂Se₃ by over half.", "The remaining notes are on the crystal's structure and ground state.", "Dy is calculated as trivalent, with its 4f electrons held in the core, so their moment and levels are left out. Its PAW file is pslibrary's, regenerated with an added f projector that was set by agreement with VASP.", "The ground state's values with spin–orbit coupling are our DFT code's without it, plus the changes that VASP finds in r²SCAN, since our DFT code can't add it with our PAW files that hold 4f electrons in the core."], "values": {"sites": {"Sn": {"isomer_shift_mm_per_s": 1.66, "quadrupole_splitting_mm_per_s": -0.74, "Vzz_1e21_V_per_m2": 8.67, "asymmetry": 0.44, "Vzz_axis": "at right angles to c"}}}, "structure": {"cell": {"a": 7.222, "c": 3.913}, "sites": [["Dy", "3f", 0.4088, 0, 0], ["Ni", "1a", 0, 0, 0], ["Ni", "2d", "1/3", "2/3", 0.5], ["Sn", "3g", 0.7443, 0, 0.5]], "relaxed_in": "r²SCAN", "starting_structure": "a calculated one from the Open Quantum Materials Database"}, "ground_state": {"method": "r²SCAN", "program": "our DFT code", "energy_above_hull_meV_per_atom": 11, "magnetic_order_without_4f_moments": "none"}, "notes_on_the_results": {"notes": ["By Löwdin's projections, Sn's valence shell holds 1.33 s and 3.08 p electrons, of which the p orbital along the axis of Vzz holds 0.94 electrons, and the two across it 1.07 each on average. These counts move charge from anions to cations, so they compare only between sites with like neighbours, and to about 0.03 electron. In our tests an imbalance of under 0.2 electron followed the gradient poorly. In a few test crystals an s electron was worth about +3.6 mm/s of shift, and a p electron −0.4.", "The remaining notes are on the crystal's structure and ground state.", "The crystal lies 11 meV per atom above another structure of this formula, a measured one (COD 1525178) in space group Pnma."]}, "run_times": {"this_property": ["Our DFT code, r²SCAN single point with electric field gradients (9 atoms, 3,024 k-points): 30 s on 16 vCPUs (AMD EPYC).", "Our DFT code, r²SCAN single point with electric field gradients (9 atoms, 1,296 k-points): 53 s on 4 vCPUs (AMD EPYC).", "Our DFT code, r²SCAN single point (9 atoms, 637 k-points): 43 s on 4 vCPUs (AMD EPYC).", "Together these used 14 vCPU-minutes."]}}